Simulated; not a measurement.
{"material": "amorphous SiO₂/largely crystalline HfO₂ with an oxide layer of 50% Na and 50% Ti", "family": "dipole layers between amorphous silica and largely crystalline hafnia", "design": {"dopant": "Ti", "codopant": "Na", "share": 50}, "added_cations_1e14_per_cm2": {"Na": 3.63, "Ti": 3.63}, "method": "Learned potentials made this structure. NEP89 quenched the two films, and PET-MAD relaxed them, and then, with every mass set to 25 u, melted the middle of the stack at 5000 K, held it at 3200 K for 4.5 ps, cooled it to 1400 K in 9 ps and then to 100 K, and relaxed it. r²SCAN at 500 eV (PAW, Γ point, dipole correction) then relaxed it for up to 12 steps, towards 0.12 eV/Å. Atoms tagged 0 stayed where the potentials put them, and those tagged 2 moved as one body. The undoped stacks' and crystalline oxides' values were calculated beforehand in the DFT code, with the same PAW files. A threshold shift is the vacuum step of a blank, which is the same stack with a layer of HfO₂, less this stack's.", "check_against_measurements": "This method missed its check: for six elements, differences between mean shifts were 0.32 V off, where 0.25 was allowed and predicting no change gives 0.44. That supports a large change's direction, and not its size. The other quantities are unchecked. No measured shift was compared for Na. Measured with Ti alone, in other stacks: about +0.25 V for 1 nm of its oxide (Maeng et al., Applied Physics Letters 96, 082905, 2010).", "limits": "There is no silicon channel, gate metal or fixed charge, and the layer was put at the interface by hand. The potentials have no explicit long-range electrostatics. PET-MAD's energies favour large dipoles more than r²SCAN's do, so it probably exaggerates differences between layers. The slab's free faces can set its gap. The melt's height is fixed by an assumed volume for each oxide, which the added thickness mostly repeats.", "note": "This is one small glass. Its step scatters from glass to glass by 0.6 to 1.2 V, depending on the layer, so only the mean of many is a prediction. A state's shares are as the DFT code divides it among the atoms, and another division would give other shares.", "zero_of_the_shifts": "The blank only adds HfO₂ to HfO₂, which should shift nothing, yet its vacuum step lies 0.26 ± 0.05 V from that of the stack with no layer, for an unknown cause. So the zero of these shifts is unsure by about that much, and those from the blank were mostly more negative than the measured ones.", "threshold_shift_of_all_cells_V": {"mean": -0.97, "standard_error": 0.075, "cells": 127, "mean_from_the_stack_with_no_layer": -0.704}, "r2SCAN": {"vacuum_step_hafnia_less_silica_eV": -1.126, "slab_gap_eV": 2.953, "highest_filled_state_shares": {"O": 0.95, "Si": 0.0, "Hf": 0.05, "Ti": 0.0, "Na": 0.0}, "lowest_empty_state_shares": {"O": 0.18, "Si": 0.01, "Hf": 0.01, "Ti": 0.79, "Na": 0.0}, "threshold_shift_V": -0.375, "largest_force_left_eV_per_angstrom": 0.082, "dopants": {"Na": {"effective_coordination_number": 4.22, "oxygen_bond_angstrom": 2.448, "share_of_its_oxygens_on_Si": 0.67, "share_of_its_oxygens_on_Hf": 0.73}, "Ti": {"effective_coordination_number": 4.69, "oxygen_bond_angstrom": 1.899, "share_of_its_oxygens_on_Si": 0.26, "share_of_its_oxygens_on_Hf": 0.74}}, "Si_O_Si_bridges": 41, "oxygens_on_one_Si": 14, "O_O_bonds": 0}, "structure_from_the_learned_potentials": {"cell_angstrom": [10.5, 10.5, 29.0], "elements": "O Si O O O O Si O O O Si O O O Si O O Si O Si O Si O O O Si O Si Si O Si Si O O O O Si O O O O O Si O O O O O Si Si Si Si O O O O O O O O Si O O Si Si Si O O Si O Si O O Hf O Hf Hf Hf Hf O Hf O Hf Hf O O Hf O Hf O Hf O Hf O O Hf O O O Hf O Hf O O O O O O O O O O Hf O O O O O O O O O O O Hf Hf Hf O Hf O O Hf O O O O Hf O Hf O Hf O O O O O O Ti Ti O O O Ti Na O Na O Ti O Na Na O", "tags": "010100001001101001000101011101000010001111011110110101011011111010010011112211221221121212112222111112212221122121222111122212211112121112222121111111111111111111", "positions_angstrom": [[2.121, 7.28, 5.44], [6.605, 9.192, 10.027], [10.264, 1.556, 8.175], [6.384, 7.124, 15.951], [2.691, 8.242, 7.93], [8.355, 8.876, 6.995], [4.831, 10.38, 6.324], [0.05, 10.174, 6.215], [4.875, 4.047, 11.059], [6.27, 8.581, 8.563], [0.687, 0.964, 6.952], [1.357, 0.367, 12.01], [1.24, 2.43, 10.241], [10.127, 7.461, 5.812], [0.721, 10.188, 13.351], [0.096, 8.623, 8.227], [5.405, 4.219, 6.59], [4.832, 5.462, 10.337], [1.073, 3.748, 7.78], [0.381, 2.865, 8.935], [3.674, 9.359, 5.746], [8.674, 4.047, 10.622], [3.021, 3.514, 5.917], [7.73, 8.153, 10.623], [0.8, 4.905, 5.456], [4.816, 7.024, 15.541], [9.754, 9.284, 15.572], [4.652, 2.876, 12.19], [0.868, 6.426, 6.024], [3.76, 8.235, 15.766], [1.425, 3.586, 6.205], [3.498, 0.993, 8.547], [4.831, 1.484, 5.85], [4.603, 10.494, 7.916], [7.178, 0.224, 10.056], [6.742, 6.724, 6.833], [9.913, 8.779, 6.765], [4.023, 2.496, 8.149], [3.19, 0.748, 10.101], [1.306, 5.431, 11.976], [5.456, 1.637, 11.501], [7.955, 5.487, 10.473], [6.857, 8.356, 7.077], [3.317, 5.98, 10.353], [2.714, 7.658, 12.268], [9.716, 3.856, 9.431], [5.724, 6.512, 11.265], [1.055, 6.288, 7.643], [2.109, 6.604, 11.207], [7.384, 6.74, 11.322], [1.317, 7.613, 8.533], [8.242, 0.359, 13.688], [0.813, 2.128, 5.802], [9.908, 0.621, 13.793], [2.126, 0.716, 7.694], [0.194, 8.662, 13.181], [3.059, 2.399, 12.174], [6.137, 9.443, 6.081], [7.593, 2.854, 10.504], [1.207, 7.352, 10.112], [2.19, 1.476, 11.16], [0.639, 3.718, 14.023], [4.867, 6.806, 13.925], [5.452, 5.758, 7.204], [6.993, 1.468, 11.084], [3.242, 7.932, 6.412], [4.287, 6.706, 6.597], [5.322, 9.144, 10.991], [4.372, 2.923, 6.606], [5.309, 5.519, 8.81], [0.153, 4.756, 12.899], [7.802, 6.746, 12.86], [4.447, 4.413, 19.825], [9.086, 7.804, 14.122], [2.611, 3.424, 21.539], [4.362, 4.838, 22.024], [1.249, 5.884, 18.036], [9.577, 3.805, 19.424], [4.361, 10.085, 22.038], [6.116, 5.95, 21.744], [6.425, 8.688, 19.294], [9.61, 3.42, 21.542], [0.861, 4.836, 22.024], [2.428, 8.915, 19.185], [5.632, 6.907, 18.7], [2.611, 0.698, 21.742], [9.587, 0.633, 19.478], [4.36, 8.712, 23.51], [4.555, 8.292, 12.587], [7.857, 3.463, 23.497], [4.578, 0.506, 17.988], [6.11, 4.613, 17.789], [9.612, 2.17, 23.126], [2.61, 8.672, 21.554], [4.358, 3.466, 23.495], [0.862, 10.084, 22.038], [10.156, 2.453, 16.224], [7.828, 4.729, 19.889], [8.006, 4.656, 15.734], [10.012, 4.49, 15.664], [4.222, 9.81, 13.727], [7.863, 4.836, 22.028], [0.861, 6.27, 23.555], [3.532, 1.652, 19.257], [4.362, 1.027, 23.555], [6.108, 3.426, 21.54], [6.109, 8.673, 21.555], [0.595, 7.893, 18.061], [7.924, 10.024, 19.956], [0.862, 1.026, 23.556], [0.864, 3.464, 23.495], [9.486, 10.447, 17.625], [2.612, 7.417, 23.134], [5.921, 1.972, 18.076], [7.867, 6.27, 23.558], [9.611, 0.693, 21.747], [6.113, 0.698, 21.744], [2.66, 4.375, 17.98], [7.932, 1.006, 15.175], [8.318, 2.239, 19.289], [0.872, 4.815, 19.887], [9.613, 5.948, 21.74], [9.609, 8.67, 21.553], [4.361, 6.271, 23.554], [7.481, 6.045, 17.178], [7.86, 10.084, 22.04], [6.112, 2.174, 23.125], [10.066, 5.925, 13.886], [2.389, 3.124, 19.494], [0.495, 2.251, 19.308], [5.054, 3.312, 13.653], [2.612, 2.174, 23.124], [2.809, 9.889, 17.537], [2.61, 5.95, 21.739], [0.84, 10.032, 19.906], [4.361, 9.592, 19.766], [6.3, 3.359, 19.355], [7.862, 1.025, 23.56], [9.613, 7.416, 23.134], [0.862, 8.711, 23.51], [6.113, 7.419, 23.135], [2.908, 6.927, 18.765], [7.857, 8.71, 23.511], [6.044, 9.686, 17.732], [7.793, 1.257, 12.469], [4.21, 0.973, 15.998], [8.129, 7.762, 18.303], [4.386, 5.648, 18.261], [9.545, 8.438, 17.262], [9.474, 4.06, 12.029], [9.741, 4.976, 17.787], [7.835, 9.328, 13.569], [9.617, 0.787, 15.904], [2.872, 3.156, 14.658], [1.688, 10.381, 14.647], [6.493, 5.085, 13.914], [9.091, 7.017, 16.068], [3.372, 10.019, 15.355], [1.126, 5.62, 16.117], [1.838, 7.065, 14.497], [6.164, 2.517, 15.765], [4.191, 5.788, 16.39]]}, "structure_after_r2SCAN": {"cell_angstrom": [10.5, 10.5, 29.0], "elements": "O Si O O O O Si O O O Si O O O Si O O Si O Si O Si O O O Si O Si Si O Si Si O O O O Si O O O O O Si O O O O O Si Si Si Si O O O O O O O O Si O O Si Si Si O O Si O Si O O Hf O Hf Hf Hf Hf O Hf O Hf Hf O O Hf O Hf O Hf O Hf O O Hf O O O Hf O Hf O O O O O O O O O O Hf O O O O O O O O O O O Hf Hf Hf O Hf O O Hf O O O O Hf O Hf O Hf O O O O O O Ti Ti O O O Ti Na O Na O Ti O Na Na O", "tags": "010100001001101001000101011101000010001111011110110101011011111010010011112211221221121212112222111112212221122121222111122212211112121112222121111111111111111111", "positions_angstrom": [[2.121, 7.28, 5.44], [6.619, 9.185, 10.023], [10.264, 1.556, 8.175], [6.558, 7.14, 15.933], [2.691, 8.242, 7.93], [8.355, 8.876, 6.995], [4.831, 10.38, 6.324], [0.05, 10.174, 6.215], [4.936, 4.036, 11.049], [6.27, 8.581, 8.563], [0.687, 0.964, 6.952], [1.418, 0.366, 12.023], [1.241, 2.418, 10.24], [10.127, 7.461, 5.812], [0.789, 10.192, 13.368], [0.096, 8.623, 8.227], [5.405, 4.219, 6.59], [4.851, 5.452, 10.337], [1.073, 3.748, 7.78], [0.381, 2.865, 8.935], [3.674, 9.359, 5.746], [8.667, 4.04, 10.611], [3.021, 3.514, 5.917], [7.746, 8.146, 10.604], [0.8, 4.905, 5.456], [4.984, 7.056, 15.54], [9.8, 9.295, 15.551], [4.693, 2.87, 12.176], [0.868, 6.426, 6.024], [3.935, 8.262, 15.803], [1.425, 3.586, 6.205], [3.498, 0.993, 8.547], [4.831, 1.484, 5.85], [4.603, 10.494, 7.916], [7.197, 0.214, 10.034], [6.742, 6.724, 6.833], [9.913, 8.779, 6.765], [4.023, 2.496, 8.149], [3.207, 0.748, 10.099], [1.267, 5.371, 11.868], [5.484, 1.617, 11.503], [7.947, 5.476, 10.435], [6.857, 8.356, 7.077], [3.326, 5.934, 10.339], [2.749, 7.548, 12.299], [9.728, 3.861, 9.437], [5.743, 6.508, 11.261], [1.055, 6.288, 7.643], [2.118, 6.561, 11.188], [7.41, 6.732, 11.305], [1.317, 7.613, 8.533], [8.302, 0.349, 13.67], [0.813, 2.128, 5.802], [9.961, 0.618, 13.766], [2.126, 0.716, 7.694], [0.277, 8.66, 13.196], [3.092, 2.422, 12.146], [6.137, 9.443, 6.081], [7.604, 2.835, 10.482], [1.243, 7.374, 10.114], [2.213, 1.483, 11.155], [0.682, 3.688, 13.96], [5.004, 6.844, 13.923], [5.452, 5.758, 7.204], [7.017, 1.449, 11.072], [3.242, 7.932, 6.412], [4.287, 6.706, 6.597], [5.341, 9.138, 10.99], [4.372, 2.923, 6.606], [5.309, 5.519, 8.81], [0.156, 4.732, 12.859], [7.875, 6.734, 12.829], [4.617, 4.416, 19.805], [9.163, 7.798, 14.108], [2.789, 3.43, 21.511], [4.539, 4.844, 21.997], [1.412, 5.889, 17.996], [9.747, 3.818, 19.4], [4.539, 10.091, 22.01], [6.293, 5.956, 21.717], [6.598, 8.704, 19.269], [9.788, 3.426, 21.515], [1.039, 4.842, 21.997], [2.596, 8.913, 19.164], [5.791, 6.926, 18.67], [2.789, 0.704, 21.714], [9.767, 0.647, 19.458], [4.538, 8.717, 23.482], [4.571, 8.265, 12.57], [8.035, 3.469, 23.47], [4.742, 0.506, 17.951], [6.267, 4.616, 17.772], [9.79, 2.175, 23.099], [2.788, 8.678, 21.527], [4.536, 3.472, 23.468], [1.04, 10.09, 22.01], [10.262, 2.44, 16.191], [7.999, 4.746, 19.856], [8.13, 4.673, 15.714], [10.125, 4.485, 15.638], [4.198, 9.778, 13.694], [8.041, 4.842, 22.0], [1.039, 6.276, 23.528], [3.688, 1.66, 19.216], [4.54, 1.033, 23.527], [6.286, 3.432, 21.513], [6.287, 8.679, 21.527], [0.754, 7.89, 18.018], [8.102, 10.04, 19.933], [1.04, 1.032, 23.529], [1.042, 3.47, 23.468], [9.647, 10.447, 17.616], [2.789, 7.423, 23.106], [6.072, 1.981, 18.046], [8.045, 6.276, 23.531], [9.789, 0.699, 21.719], [6.291, 0.704, 21.717], [2.835, 4.393, 17.957], [7.998, 1.008, 15.152], [8.483, 2.256, 19.263], [1.037, 4.841, 19.851], [9.79, 5.954, 21.713], [9.787, 8.675, 21.526], [4.539, 6.277, 23.526], [7.63, 6.052, 17.181], [8.038, 10.089, 22.012], [6.29, 2.18, 23.098], [10.148, 5.919, 13.868], [2.567, 3.138, 19.468], [0.669, 2.27, 19.284], [5.091, 3.305, 13.642], [2.79, 2.18, 23.096], [2.951, 9.897, 17.521], [2.788, 5.956, 21.712], [1.007, 10.036, 19.879], [4.531, 9.603, 19.729], [6.474, 3.361, 19.328], [8.04, 1.031, 23.532], [9.791, 7.422, 23.106], [1.039, 8.717, 23.482], [6.291, 7.425, 23.108], [3.069, 6.94, 18.73], [8.034, 8.716, 23.484], [6.226, 9.703, 17.71], [7.837, 1.232, 12.443], [4.337, 0.956, 15.962], [8.285, 7.765, 18.291], [4.55, 5.646, 18.238], [9.69, 8.438, 17.241], [9.425, 4.061, 12.041], [9.892, 4.974, 17.751], [7.91, 9.314, 13.558], [9.677, 0.786, 15.902], [2.895, 3.025, 14.598], [1.737, 10.419, 14.675], [6.582, 5.07, 13.906], [9.248, 7.011, 16.057], [3.447, 10.018, 15.367], [1.272, 5.585, 16.082], [1.958, 7.021, 14.494], [6.228, 2.536, 15.721], [4.367, 5.805, 16.371]]}, "run_times": ["melt and quench of 2 cells with the learned potential PET-MAD, 64 runs (162 atoms): 1,758 to 5,861 s each on 4 vCPUs (AMD EPYC, Intel Xeon).", "r²SCAN relaxation, 127 runs (162 atoms): 90 to 885 s each on 16 vCPUs (AMD EPYC, Intel Xeon).", "HSE06 single point, 4 runs (162 atoms): 445 to 780 s each on 16 vCPUs (AMD EPYC, Intel Xeon)."]}